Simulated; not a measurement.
{"formula": "Ni3B7O13I", "space_group": "F-43c", "property": "effective masses", "method": {"name": "r²SCAN+U without spin–orbit coupling or phonons, as the bare bands' conductivity masses, averaged over each edge's carriers at 300 K", "program": "The DFT code and BoltzTraP2 26.3.1"}, "notes": ["The distance to the next band is the least at one k-point, among the states within 0.1 eV of the edge.", "The masses are averaged over magnetic domains.", "Spin–orbit coupling on its heavy atoms can change the masses markedly.", "The moments are held in their order, which a real crystal may have lost at 300 K. Another order, even of nearly the same energy, can halve or double a heavy mass.", "These masses can depend strongly on the U, and with the same U two codes differed by a quarter in one of our tests. Real carriers in such a crystal may hop as small polarons, which are left out.", "Coordinates of k are in the reciprocal axes of the conventional cell.", "The remaining notes are on the crystal's structure and ground state.", "In our tests on oxides of divalent Mn or Ni, the gap in r²SCAN with a U was mostly too narrow, by up to 1.8 eV.", "With spin–orbit coupling a gap in r²SCAN+U is usually too narrow, so it needn't be nearer the real one than the gap without.", "r²SCAN+U can choose the wrong magnetic order, or give one to a crystal that really has none."], "caution": "Some of these results are doubtful; see the notes after them.", "values": {"electron_mass_mₑ": 15, "electron_density_of_states_mass_mₑ": 20, "effective_density_of_conduction_states_at_300_K_per_cm3": 2.2e+21, "conduction_bottom_at": "L", "distance_to_the_next_conduction_band_of_its_spin_eV": 0.0, "hole_mass_mₑ": 7.6, "hole_density_of_states_mass_mₑ": 19, "effective_density_of_valence_states_at_300_K_per_cm3": 2e+21, "valence_top_at": "near k = (0.99, 0.5, 0.01)", "distance_to_the_next_valence_band_of_its_spin_eV": 0.0}, "structure": {"cell": {"a": 12.051}, "sites": [["Ni", "24c", 0, 0.25, 0.25], ["B", "24d", 0.25, 0, 0], ["B", "32e", 0.0801, 0.0801, 0.0801], ["O", "8a", 0, 0, 0], ["O", "96h", 0.0183, 0.0977, 0.1799], ["I", "8b", 0.25, 0.25, 0.25]], "relaxed_in": "r²SCAN+U (U = 2.4 eV on Ni)", "starting_structure": "a calculated one from the Materials Project"}, "ground_state": {"method": "r²SCAN+U", "program": "dft", "energy_above_hull_meV_per_atom": 0, "magnetic_order": "antiferromagnetic"}, "notes_on_the_results": {"notes": ["The valence band comes within 0.02 eV of its top at L too.", "The remaining notes are on the crystal's structure and ground state.", "The ground state's band edges weren't searched for again with spin–orbit coupling, so its gap with that may be too wide."], "on_the_method": {"known_error": "We have no test on magnets or on bands as narrow as its electrons' and holes', whose masses depend strongly on the functional and the U, and whose real carriers often hop as small polarons."}}, "run_times": {"this_property": ["r²SCAN+U single point with band energies, 8 runs (48 atoms, 5×5×5 k-mesh, spin-polarised): from 53 s (bands at 2 k-points) to 5.8 min (bands at 269 k-points) on 16 vCPUs (AMD EPYC), summing to 27 min.", "BoltzTraP2, band interpolation and Boltzmann transport (48 atoms, 34 bands, 441 irreducible k-points): 11 s on 4 vCPUs (AMD EPYC).", "Together these used 7.2 vCPU-hours."]}}